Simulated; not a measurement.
{"material": "amorphous SiO₂/largely crystalline HfO₂ with an oxide layer of 50% Hg and 50% Sn", "family": "dipole layers between amorphous silica and largely crystalline hafnia", "design": {"dopant": "Hg", "codopant": "Sn", "share": 50}, "added_cations_1e14_per_cm2": {"Hg": 3.63, "Sn": 3.63}, "method": "Learned potentials made this structure. NEP89 quenched the two films, and PET-MAD relaxed them, and then, with every mass set to 25 u, melted the middle of the stack at 5000 K, held it at 3200 K for 4.5 ps, cooled it to 1400 K in 9 ps and then to 100 K, and relaxed it. r²SCAN at 500 eV (PAW, Γ point, dipole correction) then relaxed it for up to 12 steps, towards 0.12 eV/Å. Atoms tagged 0 stayed where the potentials put them, and those tagged 2 moved as one body. The undoped stacks' and crystalline oxides' values were calculated beforehand in the DFT code, with the same PAW files. A threshold shift is the vacuum step of a blank, which is the same stack with a layer of HfO₂, less this stack's.", "check_against_measurements": "This method missed its check: for six elements, differences between mean shifts were 0.32 V off, where 0.25 was allowed and predicting no change gives 0.44. That supports a large change's direction, and not its size. The other quantities are unchecked. No measured shift was compared for Hg. No measured shift was compared for Sn.", "limits": "There is no silicon channel, gate metal or fixed charge, and the layer was put at the interface by hand. The potentials have no explicit long-range electrostatics. PET-MAD's energies favour large dipoles more than r²SCAN's do, so it probably exaggerates differences between layers. The slab's free faces can set its gap. The melt's height is fixed by an assumed volume for each oxide, which the added thickness mostly repeats.", "note": "This is one small glass. Its step scatters from glass to glass by 0.6 to 1.2 V, depending on the layer, so only the mean of many is a prediction. A state's shares are as the DFT code divides it among the atoms, and another division would give other shares.", "zero_of_the_shifts": "The blank only adds HfO₂ to HfO₂, which should shift nothing, yet its vacuum step lies 0.26 ± 0.05 V from that of the stack with no layer, for an unknown cause. So the zero of these shifts is unsure by about that much, and those from the blank were mostly more negative than the measured ones.", "threshold_shift_of_all_cells_V": {"mean": -0.387, "standard_error": 0.074, "cells": 104, "mean_from_the_stack_with_no_layer": -0.126}, "r2SCAN": {"vacuum_step_hafnia_less_silica_eV": -2.107, "slab_gap_eV": 2.6, "highest_filled_state_shares": {"Si": 0.03, "O": 0.87, "Hf": 0.0, "Sn": 0.01, "Hg": 0.09}, "lowest_empty_state_shares": {"Si": 0.02, "O": 0.54, "Hf": 0.02, "Sn": 0.1, "Hg": 0.32}, "threshold_shift_V": 0.275, "largest_force_left_eV_per_angstrom": 1.015, "dopants": {"Hg": {"effective_coordination_number": 2.53, "oxygen_bond_angstrom": 2.104, "share_of_its_oxygens_on_Si": 0.6, "share_of_its_oxygens_on_Hf": 0.3}, "Sn": {"effective_coordination_number": 4.84, "oxygen_bond_angstrom": 2.021, "share_of_its_oxygens_on_Si": 0.28, "share_of_its_oxygens_on_Hf": 0.61}}, "Si_O_Si_bridges": 42, "oxygens_on_one_Si": 13, "O_O_bonds": 0}, "structure_from_the_learned_potentials": {"cell_angstrom": [10.5, 10.5, 29.0], "elements": "Si O O O O Si O Si O O O O O O O O Si O O O O Si Si O Si Si Si Si O O O O O O O O O Si O O O Si Si O O O Si O Si Si Si Si O O Si O O O O O O O Si Si O O Si Si O Si O O Hf O O O Hf O O Hf O Hf Hf Hf O O O Hf Hf Hf O O O O O O O O O O O Hf O Hf Hf O O O Hf Hf O Hf O Hf O O O O O Hf Hf O O O O O Hf O O O O Hf Hf O Hf O O O O O O O Hf Hf Sn O O Hg O Hg Hg O Sn O O O O O O Sn O O Sn Hg", "tags": "11111001100110100000000001110111011111111100100110011011011010110000000121211111112121121212121212212222112111111121222221222111221221112222122211111111111111111111", "positions_angstrom": [[1.341, 8.545, 12.562], [8.183, 3.099, 9.856], [9.356, 8.246, 14.923], [10.109, 5.913, 11.103], [4.163, 0.206, 10.182], [8.188, 0.898, 6.672], [1.486, 5.811, 5.023], [2.773, 0.352, 11.028], [9.357, 5.694, 13.586], [5.612, 6.841, 7.019], [10.018, 4.666, 8.282], [7.72, 4.897, 11.644], [3.797, 0.564, 12.588], [2.063, 1.444, 7.643], [8.814, 9.159, 10.172], [3.98, 1.221, 5.694], [5.26, 0.381, 6.265], [0.76, 6.857, 7.338], [5.217, 0.581, 7.865], [10.128, 4.132, 5.776], [8.543, 2.496, 6.998], [6.962, 6.324, 7.818], [1.515, 7.2, 5.932], [6.756, 0.891, 5.86], [4.861, 9.972, 8.974], [1.228, 5.804, 11.165], [9.47, 2.262, 10.416], [9.215, 9.739, 15.541], [9.312, 0.175, 5.697], [1.971, 4.557, 11.901], [5.665, 3.54, 10.694], [1.711, 7.056, 12.052], [3.102, 7.544, 6.146], [10.283, 8.886, 12.293], [7.736, 9.87, 12.521], [2.355, 9.451, 11.738], [6.26, 9.394, 9.576], [1.457, 3.011, 11.922], [1.698, 0.004, 9.785], [10.198, 1.527, 9.147], [6.741, 5.409, 9.181], [8.281, 0.826, 13.04], [1.259, 4.335, 5.736], [4.125, 8.691, 8.28], [1.626, 5.776, 9.585], [7.865, 5.227, 6.952], [2.407, 1.551, 6.012], [8.09, 7.395, 11.989], [8.843, 5.963, 12.098], [0.943, 5.465, 8.159], [9.067, 4.085, 7.031], [7.74, 9.164, 8.977], [5.95, 0.676, 18.111], [0.387, 9.993, 7.562], [8.75, 8.851, 11.764], [2.405, 1.975, 11.132], [1.448, 0.438, 5.316], [9.098, 1.299, 11.682], [4.226, 3.477, 16.04], [7.754, 7.709, 8.251], [0.074, 3.224, 11.084], [8.077, 10.421, 8.017], [7.049, 4.227, 10.309], [4.328, 4.77, 16.947], [0.643, 8.482, 5.379], [5.111, 9.277, 5.94], [0.287, 9.986, 5.939], [4.492, 8.036, 6.824], [2.027, 2.975, 5.279], [0.948, 0.635, 8.563], [1.867, 4.512, 7.239], [1.328, 2.428, 13.424], [8.437, 9.778, 22.439], [0.572, 7.972, 17.985], [4.557, 9.771, 23.925], [5.874, 2.856, 19.671], [10.085, 0.993, 19.856], [8.612, 1.056, 18.445], [8.695, 9.799, 20.302], [7.349, 6.305, 18.398], [0.658, 6.252, 19.783], [7.442, 9.78, 18.47], [0.603, 1.016, 23.536], [1.445, 9.767, 17.678], [7.322, 1.029, 22.156], [0.679, 2.76, 20.273], [5.96, 9.657, 20.014], [5.854, 1.024, 23.549], [10.009, 8.005, 19.804], [3.194, 6.262, 22.445], [3.467, 9.818, 20.261], [1.748, 9.764, 23.963], [8.687, 6.238, 20.315], [4.557, 6.266, 23.926], [7.671, 6.414, 16.424], [1.749, 6.261, 23.963], [8.404, 4.535, 18.453], [7.002, 6.278, 23.977], [1.752, 2.763, 23.962], [3.473, 6.243, 20.387], [4.607, 4.521, 21.961], [0.605, 8.014, 23.54], [4.603, 1.019, 21.964], [0.604, 4.514, 23.539], [5.029, 1.686, 16.572], [5.822, 8.095, 17.951], [4.56, 2.773, 23.918], [5.95, 6.347, 19.958], [9.96, 4.518, 19.845], [4.612, 8.044, 19.84], [4.865, 0.627, 15.014], [2.049, 2.809, 18.808], [3.795, 6.11, 16.232], [1.622, 6.219, 17.943], [9.85, 1.028, 21.952], [3.433, 2.823, 20.345], [9.854, 8.023, 21.956], [4.607, 8.014, 21.967], [9.807, 9.778, 23.91], [5.854, 4.524, 23.551], [8.44, 6.277, 22.445], [0.778, 6.105, 16.19], [7.325, 8.026, 22.159], [7.003, 2.775, 23.971], [7.0, 9.775, 23.968], [9.18, 4.211, 15.763], [4.742, 4.686, 19.876], [4.817, 8.246, 14.658], [2.076, 1.014, 22.148], [9.808, 6.272, 23.918], [0.084, 10.094, 16.37], [8.438, 2.778, 22.44], [3.193, 9.765, 22.446], [0.98, 1.217, 18.25], [4.744, 0.902, 19.79], [0.77, 4.287, 18.232], [9.852, 4.526, 21.955], [2.08, 8.013, 22.155], [7.324, 4.531, 22.16], [2.076, 4.514, 22.15], [0.655, 9.742, 19.713], [9.81, 2.774, 23.912], [5.856, 8.021, 23.554], [3.192, 2.766, 22.441], [4.345, 8.031, 16.588], [3.604, 1.523, 18.117], [7.182, 1.947, 13.399], [5.197, 2.032, 12.007], [7.914, 9.832, 16.504], [0.051, 3.292, 14.666], [7.207, 3.85, 14.615], [9.164, 0.426, 14.361], [7.506, 2.731, 18.5], [5.663, 4.986, 17.852], [6.796, 2.641, 16.643], [3.186, 7.768, 18.275], [3.086, 9.616, 16.369], [1.859, 8.861, 14.077], [3.285, 4.567, 18.258], [9.43, 6.32, 15.491], [8.662, 2.783, 20.312], [8.459, 7.993, 18.508], [3.591, 9.863, 14.199], [6.014, 6.233, 14.306]]}, "structure_after_r2SCAN": {"cell_angstrom": [10.5, 10.5, 29.0], "elements": "Si O O O O Si O Si O O O O O O O O Si O O O O Si Si O Si Si Si Si O O O O O O O O O Si O O O Si Si O O O Si O Si Si Si Si O O Si O O O O O O O Si Si O O Si Si O Si O O Hf O O O Hf O O Hf O Hf Hf Hf O O O Hf Hf Hf O O O O O O O O O O O Hf O Hf Hf O O O Hf Hf O Hf O Hf O O O O O Hf Hf O O O O O Hf O O O O Hf Hf O Hf O O O O O O O Hf Hf Sn O O Hg O Hg Hg O Sn O O O O O O Sn O O Sn Hg", "tags": "11111001100110100000000001110111011111111100100110011011011010110000000121211111112121121212121212212222112111111121222221222111221221112222122211111111111111111111", "positions_angstrom": [[1.295, 8.58, 12.594], [8.16, 3.141, 9.859], [9.013, 8.408, 14.991], [10.064, 5.895, 11.24], [4.116, 0.23, 10.14], [8.188, 0.898, 6.672], [1.486, 5.811, 5.023], [2.72, 0.373, 10.962], [9.241, 5.74, 13.726], [5.612, 6.841, 7.019], [10.018, 4.666, 8.282], [7.681, 4.867, 11.719], [3.787, 0.691, 12.462], [2.063, 1.444, 7.643], [8.785, 9.112, 10.185], [3.98, 1.221, 5.694], [5.26, 0.381, 6.265], [0.76, 6.857, 7.338], [5.217, 0.581, 7.865], [10.128, 4.132, 5.776], [8.543, 2.496, 6.998], [6.962, 6.324, 7.818], [1.515, 7.2, 5.932], [6.756, 0.891, 5.86], [4.861, 9.972, 8.974], [1.183, 5.836, 11.194], [9.426, 2.271, 10.394], [9.08, 9.979, 15.551], [9.312, 0.175, 5.697], [1.904, 4.566, 11.915], [5.608, 3.66, 10.641], [1.678, 7.103, 12.069], [3.102, 7.544, 6.146], [10.226, 8.889, 12.347], [7.679, 9.821, 12.557], [2.289, 9.575, 11.852], [6.256, 9.41, 9.598], [1.404, 3.022, 11.928], [1.664, -0.072, 9.769], [10.226, 1.562, 9.173], [6.779, 5.464, 9.22], [8.217, 0.815, 12.941], [1.259, 4.335, 5.736], [4.125, 8.691, 8.28], [1.557, 5.797, 9.621], [7.865, 5.227, 6.952], [2.407, 1.551, 6.012], [8.044, 7.385, 12.088], [8.774, 5.941, 12.198], [0.943, 5.465, 8.159], [9.067, 4.085, 7.031], [7.725, 9.163, 8.961], [5.447, 0.984, 17.988], [0.387, 9.993, 7.562], [8.715, 8.816, 11.759], [2.259, 1.981, 11.063], [1.448, 0.438, 5.316], [8.952, 1.227, 11.56], [3.731, 3.872, 15.988], [7.754, 7.709, 8.251], [-0.053, 3.184, 11.244], [8.077, 10.421, 8.017], [7.046, 4.276, 10.32], [3.949, 5.187, 16.845], [0.643, 8.482, 5.379], [5.111, 9.277, 5.94], [0.287, 9.986, 5.939], [4.492, 8.036, 6.824], [2.027, 2.975, 5.279], [0.948, 0.635, 8.563], [1.867, 4.512, 7.239], [1.397, 2.469, 13.462], [7.87, 10.179, 22.358], [0.287, 8.401, 18.145], [3.99, 10.172, 23.845], [5.342, 3.213, 19.569], [9.559, 1.398, 19.794], [8.106, 1.453, 18.339], [8.152, 10.182, 20.181], [6.899, 6.688, 18.387], [0.093, 6.658, 19.903], [6.994, 10.161, 18.37], [0.036, 1.418, 23.456], [1.195, 10.166, 17.853], [6.755, 1.43, 22.075], [0.144, 3.137, 20.211], [5.481, 10.04, 19.944], [5.287, 1.425, 23.469], [9.502, 8.446, 19.769], [2.628, 6.663, 22.364], [2.937, 10.213, 20.074], [1.181, 10.165, 23.883], [8.094, 6.63, 20.199], [3.99, 6.667, 23.846], [7.41, 6.589, 16.262], [1.182, 6.663, 23.883], [7.957, 4.914, 18.34], [6.435, 6.679, 23.897], [1.185, 3.164, 23.882], [2.881, 6.602, 20.238], [4.04, 4.923, 21.881], [0.038, 8.416, 23.46], [4.036, 1.42, 21.884], [0.037, 4.916, 23.459], [4.511, 2.096, 16.524], [5.48, 8.454, 17.824], [3.993, 3.175, 23.838], [5.44, 6.746, 19.883], [9.445, 4.903, 19.814], [4.203, 8.45, 19.791], [4.453, 1.147, 14.912], [1.537, 3.195, 18.754], [3.662, 6.516, 16.024], [1.278, 6.626, 18.253], [9.283, 1.43, 21.872], [2.902, 3.266, 20.255], [9.287, 8.424, 21.876], [4.04, 8.415, 21.886], [9.24, 10.179, 23.83], [5.287, 4.925, 23.471], [7.873, 6.679, 22.364], [0.566, 6.479, 16.366], [6.758, 8.427, 22.079], [6.436, 3.176, 23.891], [6.433, 10.176, 23.888], [9.234, 4.229, 15.882], [4.228, 5.062, 19.807], [4.638, 8.848, 14.713], [1.509, 1.415, 22.068], [9.241, 6.673, 23.837], [-0.098, 10.299, 16.395], [7.871, 3.18, 22.36], [2.626, 10.166, 22.366], [0.485, 1.594, 18.21], [4.26, 1.27, 19.711], [0.336, 4.743, 18.309], [9.285, 4.927, 21.875], [1.514, 8.414, 22.074], [6.758, 4.932, 22.08], [1.51, 4.915, 22.069], [0.149, 10.188, 19.784], [9.243, 3.175, 23.832], [5.289, 8.423, 23.473], [2.626, 3.167, 22.361], [3.927, 8.403, 16.522], [3.09, 1.886, 18.065], [7.1, 1.904, 13.371], [5.001, 2.23, 11.866], [7.674, 10.188, 16.364], [0.185, 3.419, 14.709], [7.714, 3.239, 14.74], [9.145, 0.538, 14.266], [7.002, 3.138, 18.44], [5.256, 5.34, 17.815], [6.31, 3.032, 16.587], [2.837, 8.155, 18.208], [2.779, 10.046, 16.378], [1.753, 8.932, 14.136], [2.855, 5.008, 18.125], [9.284, 6.382, 15.592], [8.112, 3.185, 20.226], [8.044, 8.36, 18.347], [3.243, 10.3, 14.188], [6.71, 8.249, 14.816]]}, "run_times": ["melt and quench of 2 cells with the learned potential PET-MAD, 64 runs (164 atoms): 2,399 to 5,592 s each on 4 vCPUs (AMD EPYC, Intel Xeon).", "r²SCAN relaxation, 123 runs (164 atoms): 128 to 1,615 s each on 16 vCPUs (AMD EPYC, Intel Xeon).", "HSE06 single point, 4 runs (164 atoms): 412 to 1,012 s each on 16 vCPUs (AMD EPYC, Intel Xeon)."]}